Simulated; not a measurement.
{"formula": "Ba4AgAl", "space_group": "P4/mmm", "property": "magnetic ground state among collinear orders", "method": {"name": "r²SCAN+rVV10", "program": "dft", "known_error": "On metals with no moment on V to Ni or in an f shell in our tests, it told rightly whether a magnet has a net moment or is an antiferromagnet in 4 of 7, gave moments to 7 of 18 that have no magnetic order, and made weak magnets' moments several times too large. Its competing phases and elements may have used any of our builds. Put on one zero, their energies agreed within 0.13 meV per atom in nine of ten, but about one magnetic run in fifty ended in another state."}, "notes": ["The moments are spins alone, and a site's is that within a sphere whose radius is about 0.4 of its atom's shortest bond.", "A label such as Ba1 counts that element's sites, in the structure's order.", "r²SCAN+rVV10 can give a metal moments that are too large, or that the real one lacks, and can choose the wrong order."], "caution": "Some of these results are doubtful; see the notes after them.", "structure": {"cell": {"a": 4.142, "c": 15.328}, "sites": [["Ba", "2g", 0, 0, 0.3714], ["Ba", "2h", 0.5, 0.5, 0.1248], ["Ag", "1a", 0, 0, 0], ["Al", "1d", 0.5, 0.5, 0.5]], "relaxed_in": "r²SCAN+rVV10", "starting_structure": "a calculated one from the Alexandria database"}, "values": {"magnetic_order": "antiferromagnetic", "kind_of_order_is_decided_in_this_method": true, "net_moment_μB_per_formula_unit": 0.0, "site_moments_μB": {"Ba1": [0.04, -0.04], "Ba2": [0.05, -0.05], "Al": [0.21, -0.21]}, "list_of_orders": [{"order": "parallel spins", "energy_meV_per_magnetic_atom": 0}, {"order": "the ground state's order (spins opposed in all of the Al–Al pairs at 15.56 Å)", "energy_meV_per_magnetic_atom": 0.8}, {"order": "no moments", "energy_meV_per_magnetic_atom": 67}]}, "ground_state": {"method": "r²SCAN+rVV10", "program": "dft", "energy_above_hull_meV_per_atom": 35}, "notes_on_the_results": {"notes": ["By their coarse meshes of k-points, the list's energies can be several meV off.", "Spins are parallel out to 14.93 Å, and opposed in all of the Al–Al pairs at 15.33 Å and in all at 15.88 Å. The spins form alternating (001) layers, 15.3 Å apart.", "This is the lowest state found from eight collinear starts. The list's distances and energies, per Al, are from rougher runs with fewer k-points, on the structure relaxed from parallel spins. With the two compared states relaxed and with the full k-points, this state lies 7.3 meV per Al below parallel spins."]}}